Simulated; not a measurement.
{"what": "Modifying a surface, as before an etch: OH replaced by F, on α-quartz SiO₂(0001) with 9.7 geminal silanols per nm²", "coverage": "1 exchange in the cell, which is 0.7 per nm², or 1/7 for each (1×1) cell of the unreconstructed face", "series": "The coverage changes, through 1, 5, 9 and 14 in the cell.", "method": "Plane-wave PAW DFT in our DFT code, with a smooth cutoff centred on 570 eV, a Γ-centred 2×2 mesh, a dipole correction, and Gaussian smearing of 0.02 eV, extrapolated to zero. Slabs and gases were relaxed in r²SCAN+rVV10. RPBE, rev-vdW-DF2 and HSE06 are single points on the r²SCAN+rVV10 structures and lattice, and of those only rev-vdW-DF2 has dispersion. The cell keeps the untreated lattice, so a modified layer can be strained. Energies have no zero-point, thermal or spin–orbit terms, and none is a barrier. Each slab's energy had a search for lower electronic states, spin-polarised ones included (a lighter one in HSE06). Each gas is the lowest of a few shapes, in each functional's own lowest spin, which needn't be the measured ground state.", "starting_surface": "H₂₈O₈₄Si₃₅, over 143.6 Å². The slab was cut from the bulk crystal, with five planes of Si. Its lowest layers are held at the bulk's places, and their cut bonds are capped with OH. Its top was annealed with the learned potential PET-MAD-S 1.6, and r²SCAN+rVV10 then chose among several forms.", "search": "Basin hopping with short anneals, on the learned potentials PET-MAD-XS and PET-MAD-S (1.6), which have no spin, tried 3,959 structures, with the added atoms on the surface, in its bonds and beneath it. The lowest structures with other added elements were also tried here, first on a learned potential. The surface's own atoms could move, but none was added or lost beyond the exchange, which fixes only the net composition. A structure didn't count if a molecule had come off (but for a hydride that hydrogen bonds hold), if two like added atoms had bonded, if one lay among the held atoms, or if it stood over 6 Å above the starting top. DFT calculated 14 of them and relaxed 7, with PET-MAD-S choosing the optimiser's steps. The lowest in this cell needn't be the real surface's form, nor one that it can reach.", "known_errors": "This surface's values haven't been checked against measurements. On elemental metals, r²SCAN+rVV10 overbound 14 measured adatoms by a mean 12% of their bonds (0.41 eV), and RPBE erred by 5%. Against nine measured enthalpies of reactions among main-group gases, the bare electronic energies were off by a mean 2% (0.16 eV) in r²SCAN+rVV10, 8% in RPBE, 5% in rev-vdW-DF2 and 2% in HSE06. Against four of tungsten's fluorides, which also lack spin–orbit coupling, r²SCAN+rVV10 overbound by a mean 7% (0.9 eV). Removal energies haven't been checked against measurements, and aren't etch rates. They can jump by several eV between coverages, with how well the hole heals. Of about 1,600 whose remaining atoms another calculation also reached, a fifth were over 10% lower with the rest in its lowest known form. RPBE's removal energies can be far below the others'. In one test each on Si, TiN and HfO₂, relaxing the slabs in RPBE at its own volume raised them by 1, 5 and 19% (up to 0.65 eV), which closed under a fifth of that difference. A second search, twice as hard and from another seed, ended over 0.05 eV a cell above or below the first in 3 of 78 plain overlayers, and in 33 of 76 rebuilt layers. Those 33 differed by a median 3% of the mean reaction energy (0.04 eV), and four by over 10%. On the same structures and one k-point, VASP differed from our DFT code by a mean 0.7% in both 173 reaction energies (0.01 eV) and 100 removal energies (0.03 eV).", "lowest_structure_in_r²SCAN+rVV10": "The added atoms lie on the surface, and break none of its back bonds.", "reaction_energies_eV (negative is downhill)": [{"reaction": "OH(surface) + HF(g) → F(surface) + H₂O(g)", "mean_from_the_starting_surface": {"r²SCAN+rVV10": -0.11, "RPBE": -0.2, "rev-vdW-DF2": -0.07, "HSE06": -0.13}, "methods_on_its_sign": "they agree"}, {"reaction": "OH(surface) + 1/2 F₂(g) → F(surface) + 1/2 O₂(g) + 1/2 H₂(g)", "mean_from_the_starting_surface": {"r²SCAN+rVV10": -0.44, "RPBE": -0.53, "rev-vdW-DF2": -0.35, "HSE06": -0.42}, "methods_on_its_sign": "they agree"}], "the_modified_layer": {"about": "All in r²SCAN+rVV10, as means over each group. For the surface's own atoms, two numbers are the values before and after the modification. Bonds are judged by distance. A back bond joins two of the starting surface's atoms, other than H and terminal groups, and counts as broken once it's 25% longer or another atom has gone into it. ICOHP (more negative for a stronger covalent bond, and not a bond energy) and the bond order ICOBI come from our DFT code's own, still provisional projection, and compare only between bonds of the same elements. Bader's charges are left out where their basins are in doubt. Löwdin's depend on the projection, and show only trends.", "added_atoms": [{"atoms": "1 F, bonded to 1 Si", "height_over_those_Å": 1.09, "Bader_charge_e": -0.87, "Löwdin_charge_e": -0.48, "F–Si": {"length_Å": 1.591, "ICOHP_eV": -8.74, "ICOBI": 0.64}}], "lowest_and_highest_added_atom_over_the_starting_top_Å": [0.09, 0.09], "mean_distance_to_the_nearest_like_added_atom_Å": {"F": 12.88}, "the_surface's_atoms": [{"atoms": "1 Si, bonded to 1 F of the added atoms", "rise_Å": 0.0, "Bader_charge_e": [3.35, 3.36], "change_of_Löwdin_charge_e": 0.07, "back_bonds_an_atom": {"before": 2.0, "kept": 2.0}, "kept_back_bonds": {"to": "O", "length_Å": [1.62, 1.61], "ICOHP_eV": [-8.92, -9.12], "ICOBI": [0.742, 0.766]}}], "broken_back_bonds_in_the_cell": 0}, "levels_eV": {"about": "The edges are the highest filled and lowest empty levels on the mesh, from the vacuum over the top face. The whole slab's are often states of its untreated back, so the upper half's take only levels with a third or more of their weight above about the starting slab's middle, and can jump by 1 eV or more as a level crosses that share. They are a thin slab's, which may be surface states, and aren't the bulk's ionisation energy or electron affinity.", "edges": {"r²SCAN+rVV10": {"before": {"whole_slab": [-8.36, -1.91], "upper_half": [-8.38, -1.91]}, "after": {"whole_slab": [-8.2, -1.92], "upper_half": [-8.2, -1.92]}}, "HSE06": {"before": {"whole_slab": [-9.29, -1.64], "upper_half": [-9.29, -1.64]}, "after": {"whole_slab": [-9.12, -1.65], "upper_half": [-9.12, -1.65]}}}, "rise_of_the_vacuum_level_over_the_held_atoms'_potential": {"r²SCAN+rVV10": 0.01, "RPBE": 0.01, "rev-vdW-DF2": 0.01, "HSE06": 0.01}}, "other_structures": {"others_that_r²SCAN+rVV10_relaxed_to_within_0.01_to_0.2_eV_a_cell": 1, "some_with_other_sites_or_bonds (which needn't be the next lowest)": [{"r²SCAN+rVV10_energy_above_this_one_eV_a_cell": 0.62, "added_atoms": "1 F bonded to 1 Si. Broken bonds of the surface's own: 1."}]}, "structure": {"about": "Relaxed in r²SCAN+rVV10, in Cartesian Å, and without its 77 deepest atoms.", "cell": [[12.878, 0.0, 0.0], [-6.439, 11.153, 0.0], [0.0, 0.0, 29.0]], "added": ["F 1.81 0.10 11.38"], "others": ["H -1.19 9.51 11.32", "O 4.28 8.07 11.31", "O -0.24 9.73 11.30", "H 1.81 2.04 11.30", "H 8.89 1.64 11.29", "O 5.24 3.37 11.29", "H 4.29 3.18 11.29", "O 0.62 4.97 11.28", "H 3.33 7.86 11.28", "O 8.93 6.56 11.27", "H -0.34 4.78 11.27", "H 7.97 6.37 11.27", "O 9.84 1.84 11.26", "H 5.60 5.13 11.19", "H 6.49 0.35 11.17", "H 0.98 6.73 11.17", "H 4.48 9.88 11.16", "H -3.58 8.25 11.16", "H 10.20 3.53 11.16", "O 2.28 2.82 10.99", "O -2.28 4.42 10.99", "O -3.16 9.12 10.98", "O 6.01 5.99 10.98", "O 6.90 1.22 10.98", "O 4.91 10.73 10.98", "O 1.41 7.59 10.96", "Si 5.24 7.23 10.29", "Si -3.86 10.39 10.28", "Si 10.73 0.87 10.27", "Si 0.67 8.85 10.27", "Si 6.16 2.47 10.27", "Si 1.54 4.08 10.27", "Si -3.02 5.66 10.27", "O 6.47 8.16 9.81", "O -0.86 1.74 9.79", "O 7.41 3.38 9.79", "O -1.78 6.57 9.79", "O 1.91 9.76 9.79", "O 2.80 4.96 9.78", "O 3.80 0.14 9.75", "O -4.90 10.12 9.08", "O 0.63 3.70 8.99", "O -0.26 8.50 8.99", "O 4.34 6.88 8.98", "O 8.94 5.30 8.98", "O 5.24 2.13 8.98", "O 9.81 0.59 8.96", "Si 6.94 9.01 8.52", "Si -0.43 2.59 8.49", "Si -1.32 7.41 8.48", "Si 7.86 4.21 8.48", "Si 3.26 5.80 8.48", "Si 2.34 10.61 8.47", "Si 4.19 1.03 8.45", "O 2.87 1.70 7.84", "O -1.73 3.29 7.83", "O 5.66 9.69 7.82", "O 6.56 4.90 7.82", "O -2.62 8.10 7.81", "O 1.97 6.49 7.81", "O 7.47 0.11 7.81", "O 7.68 8.09 7.42", "O -0.62 6.46 7.37", "O 3.06 9.66 7.37", "O 3.97 4.85 7.37", "O 8.56 3.27 7.36", "O 0.28 1.68 7.36", "O 4.88 0.12 7.32"]}, "run_times": ["r²SCAN+rVV10 relaxation of the starting surface in our DFT code, with other functionals' single points (147 atoms): 411 s on 16 vCPUs (AMD EPYC).", "r²SCAN+rVV10 relaxations of a gas in our DFT code, with other functionals' single points, 5 runs (2 to 3 atoms): 29 to 1,851 s each on 8 vCPUs (AMD EPYC).", "relaxations with the treatment undone, on the learned potential PET-MAD-S (1.6): 375 s on 16 vCPUs (AMD EPYC).", "HSE06 single points in our DFT code, from r²SCAN+rVV10's states, 2 runs (146 to 147 atoms): 38 to 41 s each on one H200.", "basin hopping on the learned potentials PET-MAD-XS and PET-MAD-S (1.6), 2 runs (146 atoms): 1,093 to 1,646 s each on 16 vCPUs (Intel Xeon).", "r²SCAN+rVV10 relaxations of a coverage's candidates in our DFT code, with other functionals' single points (146 atoms): 1,235 s on 16 vCPUs (AMD EPYC).", "relaxations with a learned potential, and not DFT (146 atoms): 1 s on one shared H100.", "a look for atoms to remove, on the learned potential PET-MAD-S (1.6): 1 s on 16 vCPUs (AMD EPYC)."]}